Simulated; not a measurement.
{"step": "Ru(Cp)* + H* → Ru* + CpH*", "abbreviations": {"CpH": "cyclopentadiene, C5H6", "Cp": "cyclopentadienyl, C5H5"}, "face": "Ru(10-11)", "about": "Part of a network of reactions for the thermal atomic layer deposition of Ru on itself. The slab was cut from the crystal at rev-vdW-DF2's lattice (a = 2.711, c = 4.276 Å), and is 6.5 Å thick, with its lowest 50% of atoms held. In rev-vdW-DF2 its surface energy is 10% above that of the lowest face that was tried, (0001). In rev-vdW-DF2's tests of this slab with Cl, CO and an adatom, a finer k-mesh than the energies' moved an energy of adsorption by up to 0.02 eV (1.0%), a wider cell (where the site was the same) by 0.008 eV (0.4%), and more held layers by 0.09 eV (4.8%), where the percentages are of those energies' mean size.", "method": "Plane-wave PAW DFT in our DFT code. rev-vdW-DF2 made the structures and vibrations, from starts that learned potentials proposed, and r²SCAN+rVV10, optB88-vdW and RPBE are single points on those structures. optB88-vdW is close kin to rev-vdW-DF2, so their agreement shows little, and RPBE has no dispersion, so it binds large fragments too weakly. A star marks what is adsorbed. Each fragment is alone in its cell on a clean face, where a film that grows is crowded and rough. Energies are electronic, with no zero-point energy unless they say so. The slab is Ru56, with its lowest 28 atoms held, in a cell of 0.93 nm² by 25 Å, with a dipole correction. Its k-mesh is 2×2 shifted for structures and 3×3 for energies, which are extrapolated from a Gaussian smearing of 0.2 eV. Each energy had a search for lower electronic states. rev-vdW-DF2's also tested for a magnet, and the other methods have spin only where it found one. Wavenumbers are with the slab held still, so by the reduced mass the stretch of a bond to one of its atoms is too low, by up to about half where that atom is much the lighter. Reactants and products are each at their lowest found, and apart, from runs that aren't among those timed here. Atoms count as bonded within 1.22 times the sum of their covalent radii plus 0.1 Å, and hollows of different stacking aren't told apart.", "search": "The learned potential PET-MAD began 64 scans, and refined the lowest. Another learned potential climbed from 32 copies of the lowest tops. DFT tried 3 of the lowest paths, and a lower one may exist. Moves between sites and conformers are taken to be faster than the step. One calculator jumped between all these structures, which is the likely cause of any warning on its trajectory's energy.", "known_errors": ["Against 15 barriers of small molecules on Ru, Rh, Ir and NiAl, derived from measurements (three are those of functionals that match molecular beams, one of them RPBE), the mean absolute error was 0.41 eV (46% of the mean size) in rev-vdW-DF2, 0.50 (55%) in r²SCAN+rVV10, 0.35 (39%) in optB88-vdW and 0.16 (18%) in RPBE. On average rev-vdW-DF2 put the 7 from the gas 0.56 eV (77%) too low, the 5 splittings on the surface 0.29 eV (31%) too low and the 3 recombinations 0.28 eV (22%) too high. In rev-vdW-DF2, 29 differences between them of over 0.2 eV (0.87 on average) were 58% off, and 86% had the right sign. So rev-vdW-DF2 missed our pass mark (0.2 eV and 25%, with differences under 50% off and 85% right in sign). RPBE met it. Trends between faces are barely tested. No measured case had a halogen, a precursor or a large ligand, or was on Mo or a silicide.", "In all 26 whole reactions that were checked against tabulated enthalpies (of metal halides, carbonyls and RuO₄), all four methods put the way from the gaseous precursor to the film too far uphill, by a mean 1.6 to 1.9 eV a molecule (47% to 57% of the mean size). Their spread doesn't show this error, and how it's shared among the steps is unknown.", "A random 162 steps were searched again on PET-MAD alone, about three times as hard and from another seed. In rev-vdW-DF2 its top was over 0.1 eV lower (about 14% of a typical barrier) in 24, and that much higher in 11. Only 10 of the lower ones were converged saddles that lead to the products, and those were at most 0.5 eV lower.", "As a test of the program alone, VASP made r²SCAN+rVV10 single points on the same structures for 1099 steps of smaller fragments without spin. Its barriers differed from our DFT code's by a mean 0.004 eV (0.6% of their mean size), and by at most 0.03."], "outcome": "On the lowest proposed path DFT couldn't converge this step's saddle, so the barrier is only an estimate, which may be too high or too low. The top is no stationary point: DFT relaxed it with its reacting coordinates held where PET-MAD's path was highest, and with springs on any other bond within the adsorbate that was about to part. ", "reaction_energy_eV": {"rev-vdW-DF2": 0.45, "r²SCAN+rVV10": 0.47, "optB88-vdW": 0.58, "RPBE": 1.11, "range": "0.66 eV, 101% of their mean size (0.13 eV without RPBE)", "signs": "agree"}, "in_rev-vdW-DF2": {"apart": {"Ru(Cp)*": "Ru to 4 Ru", "H*": "H to 3 Ru", "Ru*": "Ru to 4 Ru", "CpH*": "C to 2 Ru (×2); C to 1 Ru (×2); H to 1 Ru"}, "at_the_top": {"bonds_to_the_slab_Å": {"Ru1–Ru(s)": [2.53, 2.54, 2.55, 2.62], "C2–Ru(s)": [2.18], "C4–Ru(s)": [2.25], "C6–Ru(s)": [2.16], "C10–Ru(s)": [2.37, 2.53]}, "own_bonds_Å": {"Ru1–C2": 2.0, "Ru1–H3": 1.84, "C2–H3": 1.22, "C2–C4": 1.5, "C4–C6": 1.49, "C6–C8": 1.53, "C2–C10": 1.53, "C8–C10": 1.53}, "bader_charge_e": -0.5, "bader_charges_e": {"Ru1": 0.1, "C2": -0.22, "C4": -0.17, "C6": -0.14, "C8": 0.03, "C10": -0.21}, "work_function_eV": {"clean": 5.2, "with_it": 4.36}, "d_band_centre_of_the_bonded_atoms_when_clean_eV": -1.38, "largest_move_of_a_slab_atom_Å": 0.14, "wavenumbers_cm-1": "59 77 93 158 179 210 264 277 317 464 515 603 688 763 781 852 865 895 911 927 968 979 1028 1082 1108 1132 1189 1239 1253 1419 1901 2785 2897 2917 3033 3045", "structure_Å": "Ru1 0.00 0.00 1.59; C2 -0.70 -1.83 1.98; H3 -0.39 -1.17 2.96; C4 -2.16 -2.18 2.00; H5 -2.90 -1.53 2.48; C6 -2.25 -3.66 2.09; H7 -3.19 -4.11 2.43; C8 -0.92 -4.12 2.70; H9 -0.85 -3.85 3.79; C10 -0.03 -3.20 1.85; H11 1.05 -3.22 2.05; H12 -0.69 -5.19 2.60; Ru(s) 1.20 1.42 -0.24; Ru(s) 1.20 -1.23 -0.30; Ru(s) -1.41 1.48 0.09; Ru(s) -1.52 -1.29 0.04; Ru(s) -1.43 -4.02 0.13; Ru(s) 1.20 -3.95 -0.23"}}, "run_times": ["a search for a fragment's poses with the learned potential PET-MAD (67 atoms): 665 s on 16 vCPUs (Intel Xeon).", "a search for a step's saddles with the learned potential PET-MAD (68 atoms): 3,414 s on 16 vCPUs (AMD EPYC).", "rev-vdW-DF2 search for a saddle and its ends in our DFT code, with the learned potential PET-MAD choosing the steps (68 atoms): 4,925 s on 16 vCPUs (AMD EPYC).", "rev-vdW-DF2 relaxation of a slab in our DFT code (56 atoms): 27 s on 16 vCPUs (AMD EPYC).", "rev-vdW-DF2 single point on a slab in our DFT code, with a search for lower electronic states, 3 runs (56 to 68 atoms): 19 to 1,184 s each on 16 vCPUs (AMD EPYC, Intel Xeon).", "r²SCAN+rVV10 single point on a slab in our DFT code, with a search for lower electronic states, 2 runs (56 to 68 atoms): 107 to 416 s each on 16 vCPUs (AMD EPYC, Intel Xeon).", "optB88-vdW single point on a slab in our DFT code, with a search for lower electronic states, 2 runs (56 to 68 atoms): 47 to 68 s each on 16 vCPUs (AMD EPYC, Intel Xeon).", "RPBE single point on a slab in our DFT code, with a search for lower electronic states, 2 runs (56 to 68 atoms): 29 to 36 s each on 16 vCPUs (AMD EPYC).", "searches for saddles and their ends with a learned potential, and not DFT (68 atoms): 25 s on one shared H100.", "rev-vdW-DF2 force constants of an adsorbate by finite differences in our DFT code, 2 runs (68 atoms): 923 to 1,858 s each on 16 vCPUs (Intel Xeon)."]}